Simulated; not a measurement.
{"title": "GaCl(g) → GaCl*, on InN(000-1)-2×2 with In adatoms", "sort": "adsorption of a growth species", "process": "epitaxy on InN from the vapour, or its doping, pretreatment or contamination", "equation": "GaCl(g) → GaCl*", "surface": "InN(000-1)-2×2 with In adatoms: the face that ends in N, with one adatom over a hollow and one rest atom in each 2×2 unit. It is clean. In the equation, * marks a group on the surface.", "molecules": ["gallium monochloride"], "series": [{"series": "adsorption of a growth species, as the crystal changes (reaction: GaCl(g) → GaCl*; face: (000-1)-2×2 with metal adatoms; cover: none)", "what_changes": "the crystal", "here": "InN"}, {"series": "adsorption of a growth species, as the face changes (reaction: GaCl(g) → GaCl*; crystal: InN; cover: none)", "what_changes": "the face", "here": "(000-1)-2×2 with metal adatoms"}, {"series": "adsorption of a growth species, as the reaction changes (crystal: InN; face: (000-1)-2×2 with metal adatoms; cover: none)", "what_changes": "the reaction", "here": "GaCl(g) → GaCl*"}], "method": {"slab": "The slab has 8 atomic layers, and was built at the bulk's r²SCAN+rVV10 lattice constants. Its lowest two layers are held, as is the underside's ending of H on three dangling bonds in four and NH₃ on the fourth. The top's reconstruction and cover were chosen, and weren't tested against others. For this record DFT relaxed all but the 45 held atoms of the slab's 120 (In₅₁N₅₁H₁₈), in a periodic cell of 12.25 by 12.25 Å at 120° (1.30 nm²) that is 27.5 Å high.", "dft": "Plane-wave PAW DFT in our DFT code, with a cutoff of 510 eV (around which the plane waves fade out), a 2×2 mesh of k-points shifted from Γ by 0.5 and 0.5 of a step, Gaussian smearing of 0.02 eV and a dipole correction. Each gas is one molecule in a box, at the same cutoff. Structures were converged on r²SCAN+rVV10's own forces, to 0.03 eV/Å unless a doubt says otherwise, by our optimiser, in which a learned potential only chooses the next point. Each energy is then a single point with a search for lower electronic states, magnetic ones included. The values in HSE06-D3(BJ), rev-vdW-DF2 and RPBE are such single points on r²SCAN+rVV10's structures, and not those methods' own minima or saddles. RPBE has no dispersion term, so can put a state that dispersion binds, as it does a large adsorbed molecule, far too high.", "search": "Where a state's sites or forms were searched, that was done with the potential PET-MAD (PET-MAD-S 1.6, learned from r²SCAN without spin), with D3(BJ) added. DFT relaxed the lowest few, and its lowest is given, passing over any that were seen to have split or swapped atoms. A lower form may exist."}, "known_errors": ["This sort of step hasn't been checked against measurements. Where 17 of our saddles' energies from the gas were set against experiments, mostly for small molecules on silicon and metals, r²SCAN+rVV10 was off by 0.38 eV on average (70% of their mean size), and too low in 16. On the same structures the error was 0.30 eV (55%) in rev-vdW-DF2, 0.28 eV (51%) in RPBE.", "On our structures, mostly of non-metals, VASP's single points repeated 133 of r²SCAN+rVV10's barriers to 0.008 eV on average (1% of their mean size), and 159 reaction energies to 0.012 eV (1%). A finer k-mesh moved such values by under 0.01 eV on average (under 1%), and by 0.17 eV at most.", "Energies are electronic ones, extrapolated to no smearing, with no zero-point, thermal or entropy terms and no spin–orbit coupling. They hold for this slab and coverage, and the slab's size wasn't varied for this case."], "doubts": ["Some of these results are doubtful; see the notes after them."], "values": [{"quantity": "adsorption energy", "definition": "The energy with the molecule in the lowest place that was found, less that of the surface and the molecule apart, so it's negative where it binds. No path from the gas was calculated.", "eV": {"r²SCAN+rVV10": -3.38, "HSE06-D3(BJ)": -3.65, "rev-vdW-DF2": -2.79, "RPBE": -2.27}, "agreement": "The slab's 3 methods with dispersion agree on the sign, and span 0.86 eV, or 25% of r²SCAN+rVV10's value. RPBE, without dispersion, has the same sign as r²SCAN+rVV10."}], "states": {"about": "All of these are r²SCAN+rVV10's, unless a key names another method. An atom's number is its place in the cell, and a bonded neighbour is any atom within about 1.3 times the sum of the covalent radii, which at a saddle can be a mere contact. A slab's gap and edges are those of the whole thin slab at its k-points, surface states and underside included, so they aren't the material's own. Those points omit Γ, so they can overstate even the slab's gap, and serve only to compare states. Where a molecule has no bound empty level, its LUMO is a state of its box. The dipole is the whole cell's, and is positive where its positive end is on top.", "each": [{"state": "the surface", "formula": "In₅₁N₅₁H₁₈", "forms_relaxed_by_dft": 1, "gap_eV": {"r²SCAN+rVV10": 0.56, "HSE06-D3(BJ)": 0.95}, "band_edges_from_the_vacuum_eV": {"r²SCAN+rVV10": {"highest_filled": -4.68, "lowest_empty": -4.12}, "HSE06-D3(BJ)": {"highest_filled": -4.73, "lowest_empty": -3.78}}, "dipole_e_Å": 0.0}, {"state": "GaCl in the gas", "formula": "GaCl", "bonded_neighbours_Å": {"Ga1": "Cl2 2.20", "Cl2": "Ga1 2.20"}, "bader_charges_e": {"Ga1": 0.65, "Cl2": -0.65}, "homo_lumo_gap_eV": {"r²SCAN+rVV10": 4.64, "HSE06-D3(BJ)": 5.15}}, {"state": "GaCl on the surface", "formula": "GaIn₅₁N₅₁H₁₈Cl", "forms_relaxed_by_dft": 1, "bonded_neighbours_Å": {"Ga121": "N12 1.95, N2 1.98, N10 2.05, Cl122 2.35", "Cl122": "Ga121 2.35, In119 2.71"}, "bader_charges_e": {"Ga121": 1.57, "Cl122": -0.61}, "gap_eV": {"r²SCAN+rVV10": 0.28, "HSE06-D3(BJ)": 0.6}, "band_edges_from_the_vacuum_eV": {"r²SCAN+rVV10": {"highest_filled": -4.86, "lowest_empty": -4.58}, "HSE06-D3(BJ)": {"highest_filled": -4.96, "lowest_empty": -4.35}}, "dipole_e_Å": -0.36, "positions_Å": "N2 3.92 10.29 17.90; N10 3.85 7.12 17.75; N12 1.26 8.85 17.64; In119 2.95 5.44 18.97; Ga121 2.94 8.74 18.63; Cl122 2.67 7.55 20.64"}]}, "notes_on_the_results": {"doubts": ["With the molecule on it, the slab's own N2–In118 parted, so the adsorption energy includes that opening."]}, "run_times": ["relaxations with the learned potential PET-MAD and D3(BJ) (122 atoms): 224 s on 8 vCPUs (AMD EPYC).", "r²SCAN+rVV10 relaxation in our DFT code, with the learned potential PET-MAD choosing the steps, 2 runs (120 to 122 atoms): 100 to 197 s each on 16 vCPUs (AMD EPYC, Intel Xeon).", "r²SCAN+rVV10 single point in our DFT code, with a search for lower electronic states, 2 runs (120 to 122 atoms): 270 to 443 s each on 16 vCPUs (AMD EPYC, AMD EPYC 9755).", "rev-vdW-DF2 single point in our DFT code, with a search for lower electronic states, 2 runs (120 to 122 atoms): 315 to 319 s each on 16 vCPUs (AMD EPYC 9755, Intel Xeon).", "RPBE single point in our DFT code, with a search for lower electronic states, 2 runs (120 to 122 atoms): 143 to 148 s each on 16 vCPUs (AMD EPYC).", "HSE06-D3(BJ) single point in our DFT code, with a search for lower electronic states, 2 runs (120 to 122 atoms): 27 to 30 s each on one H100.", "r²SCAN+rVV10 relaxation of a molecule in our DFT code, with the learned potential PET-MAD choosing the steps (2 atoms): 15 s on 8 vCPUs (AMD EPYC).", "r²SCAN+rVV10 single point of a molecule in our DFT code, with a search for lower electronic states (2 atoms): 13 s on 8 vCPUs (AMD EPYC).", "rev-vdW-DF2 single point of a molecule in our DFT code, with a search for lower electronic states (2 atoms): 8 s on 8 vCPUs (AMD EPYC).", "RPBE single point of a molecule in our DFT code, with a search for lower electronic states (2 atoms): 5 s on 8 vCPUs (AMD EPYC).", "HSE06-D3(BJ) single point of a molecule in our DFT code, with a search for lower electronic states (2 atoms): 11 s on 8 vCPUs (AMD EPYC).", "ωB97M-V single point of a molecule in our DFT code, with a search for lower electronic states (2 atoms): 25 s on 8 vCPUs (AMD EPYC)."]}